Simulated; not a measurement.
{"formula": "Zr4Rh7Ga6", "space_group": "Im-3m", "property": "plasma frequency and Fermi velocity", "method": {"name": "r²SCAN", "program": "The DFT code and BoltzTraP2 26.3.1", "known_error": "In our tests on 28 metals, its plasma frequencies missed the measured ones by 13% in the median and were mostly too high, most of all in the magnets Fe and FeSn, at 1.7 and 2.6 times the measured."}, "notes": ["BoltzTraP2 interpolated the bands from 84 irreducible k-points. The sums over the Fermi surface are at 300 K, without spin–orbit coupling. The plasma frequency is Drude's, unscreened. All electrons are taken to have one mean free path λ, which isn't calculated. Correlations that make electrons heavier are left out."], "structure": {"cell": {"a": 8.161}, "sites": [["Zr", "8c", 0.25, 0.25, 0.25], ["Rh", "2a", 0, 0, 0], ["Rh", "12d", 0.25, 0, 0.5], ["Ga", "12e", 0.3121, 0, 0]], "relaxed_in": "r²SCAN", "starting_structure": "a calculated one from the Alexandria database"}, "values": {"plasma_frequency_eV": 3.03, "rms_fermi_velocity_1e5_m_per_s": 2.57, "resistivity_times_mean_free_path_1e-16_ohm_m2": 14.7}, "ground_state": {"method": "r²SCAN", "program": "dft", "energy_above_hull_meV_per_atom": 60, "magnetic_order": "none"}, "notes_on_the_results": {"notes": ["On their own k-mesh, these sums have 0.85 states per eV and atom at the Fermi level."]}, "run_times": {"this_property": ["r²SCAN single point with band energies (17 atoms, 6×6×6 k-mesh, bands at 20 k-points): 32 s on 4 vCPUs (Intel Xeon).", "r²SCAN single point with band energies, 4 runs (17 atoms, 6×6×6 k-mesh): from 17 s (bands at 84 k-points) to 59 s (bands at 320 k-points) on 16 vCPUs (Intel Xeon), summing to 2.3 min.", "BoltzTraP2, band interpolation and Boltzmann transport, 3 runs (17 atoms, 6 bands): from 3 s (20 irreducible k-points) to 4 s (47 irreducible k-points) on 4 vCPUs (AMD EPYC), summing to 10 s.", "Together these used 40 vCPU-minutes."]}}